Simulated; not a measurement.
{"formula": "Rb2CaSnBr6", "space_group": "P2_1/c", "property": "electric field gradients and quadrupole couplings", "method": {"name": "r²SCAN+rVV10", "program": "dft", "known_error": "In our tests on 74 crystals, 83 quadrupole couplings of various elements lay typically 10% from the measured ones, and within 25% four times in five, though small ones can be far off."}, "notes": ["The gradients are for atoms at rest. Vzz is the tensor's principal value of largest size. A coupling is the size of eQVzz/h, for the isotope's tabulated quadrupole moment Q (Stone, IAEA, INDC(NDS)-0833, 2021). A site's number counts its element's sites in the structure's order.", "Spin–orbit coupling is left out, which can move the gradients at and beside Sn. In our tests it moved some heavy elements' by next to nothing, and Bi's in Bi₂Se₃ by over half.", "The remaining notes are on the crystal's structure and ground state.", "The gap of a halide in r²SCAN+rVV10 is typically 25 to 35% too narrow, by our tests.", "With spin–orbit coupling a gap in r²SCAN+rVV10 is usually too narrow, so it needn't be nearer the real one than the gap without."], "values": {"sites": {"Rb": {"Vzz_1e21_V_per_m2": -1.33, "asymmetry": 0.19, "isotope": "87Rb", "quadrupole_coupling_size_MHz": 4.29, "highest_NQR_line_MHz": 2.16}, "Ca": {"Vzz_1e21_V_per_m2": 0.36, "asymmetry": 0.58, "isotope": "43Ca", "quadrupole_coupling_size_MHz": 0.358, "highest_NQR_line_MHz": 0.074}, "Sn": {"Vzz_1e21_V_per_m2": 1.08, "asymmetry": 0.44}, "Br1": {"Vzz_1e21_V_per_m2": 14.6, "asymmetry": 0.27, "Vzz_axis": "towards a neighbouring Sn", "isotope": "79Br", "quadrupole_coupling_size_MHz": 109, "highest_NQR_line_MHz": 55.1}, "Br2": {"Vzz_1e21_V_per_m2": 14.0, "asymmetry": 0.02, "Vzz_axis": "at 22° to its shortest bond (to Ca)", "isotope": "79Br", "quadrupole_coupling_size_MHz": 105, "highest_NQR_line_MHz": 52.3}, "Br3": {"Vzz_1e21_V_per_m2": 14.5, "asymmetry": 0.07, "Vzz_axis": "towards a neighbouring Sn", "isotope": "79Br", "quadrupole_coupling_size_MHz": 109, "highest_NQR_line_MHz": 54.3}}}, "structure": {"cell": {"a": 7.619, "b": 8.188, "c": 13.528, "beta": 124.04}, "sites": [["Rb", "4e", 0.2806, 0.0831, 0.7498], ["Ca", "2a", 0, 0, 0], ["Sn", "2d", 0.5, 0, 0.5], ["Br", "4e", 0.1492, 0.0176, 0.2465], ["Br", "4e", 0.2289, 0.6974, 0.0475], ["Br", "4e", 0.3583, 0.1893, 0.0473]], "relaxed_in": "r²SCAN+rVV10", "starting_structure": "a calculated one from the Alexandria database"}, "ground_state": {"method": "r²SCAN+rVV10", "program": "dft", "energy_above_hull_meV_per_atom": 24, "magnetic_order": "none"}, "notes_on_the_results": {"notes": ["By Löwdin's projections, Br1's p orbital along the axis of Vzz holds 1.73 electrons, and the two across it 1.91 each on average; Br2's p orbital along the axis of Vzz holds 1.74 electrons, and the two across it 1.91 each on average; Br3's p orbital along the axis of Vzz holds 1.74 electrons, and the two across it 1.91 each on average. These counts move charge from anions to cations, so they compare only between sites with like neighbours, and to about 0.03 electron. In our tests an imbalance of under 0.2 electron followed the gradient poorly."]}, "run_times": {"this_property": ["r²SCAN+rVV10 single point with electric field gradients (20 atoms, 60 k-points): 26 s on 16 vCPUs (Intel Xeon).", "r²SCAN+rVV10 single point (20 atoms, 60 k-points): 11 s on 16 vCPUs (AMD EPYC).", "Together these used 9.9 vCPU-minutes."]}}